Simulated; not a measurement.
{"formula": "C13H17NO4", "space_group": "P-1", "property": "refractive index and optical absorption", "method": {"name": "r²SCAN+rVV10 by independent particles, moved to HSE06's gap, without excitons, local fields, phonons or spin–orbit coupling", "program": "dft", "known_error": "In our tests on three crystals of molecules or rare-gas atoms the refractive index was 6 to 9% too high, partly because their relaxed cells are denser than the measured ones."}, "notes": ["Local fields, which are strong in a molecule or a molecular ion, would lower the index most along its bonds, and can halve the birefringence, though they hardly changed a carbonate's.", "The onsets rest on HSE06's gap, which is too narrow in such crystals, and leave out excitons, which lower a real edge and so take back much of that error, or reverse it. In our two tests, that gap lay 0.3 and 0.4 eV above the measured edge of absorption.", "Coordinates of k are in the reciprocal axes of the conventional cell.", "The remaining notes are on the crystal's structure and ground state.", "In a crystal of molecules, the gap in r²SCAN+rVV10 was typically 35 to 45% narrower than by G₀W₀ in our tests."], "structure": {"cell": {"a": 7.91, "b": 8.182, "c": 9.873, "alpha": 103.99, "beta": 96.71, "gamma": 96.07}, "sites": [["C", "2i", 0.0086, 0.0609, 0.2938], ["C", "2i", 0.0482, 0.7329, 0.4876], ["C", "2i", 0.0946, 0.8108, 0.6315], ["C", "2i", 0.1454, 0.6177, 0.4169], ["C", "2i", 0.1562, 0.1409, 0.2315], ["C", "2i", 0.1966, 0.3229, 0.0751], ["C", "2i", 0.2199, 0.4776, 0.9048], ["C", "2i", 0.2389, 0.7687, 0.7038], ["C", "2i", 0.2637, 0.0023, 0.1754], ["C", "2i", 0.2888, 0.5764, 0.4903], ["C", "2i", 0.335, 0.6511, 0.634], ["C", "2i", 0.4134, 0.1686, 0.6302], ["C", "2i", 0.4706, 0.8348, 0.2387], ["H", "2i", 0.0236, 0.8398, 0.9401], ["H", "2i", 0.0665, -0.0054, 0.3672], ["H", "2i", 0.0648, 0.236, 0.5691], ["H", "2i", 0.0742, 0.0352, 0.7916], ["H", "2i", 0.1101, 0.5595, 0.3047], ["H", "2i", 0.1575, 0.4667, 0.7984], ["H", "2i", 0.2382, 0.2389, 0.3153], ["H", "2i", 0.2161, 0.6045, 0.9709], ["H", "2i", 0.2777, 0.829, 0.8154], ["H", "2i", 0.353, 0.4545, 0.9045], ["H", "2i", 0.3656, 0.4882, 0.4343], ["H", "2i", 0.318, 0.055, 0.5942], ["H", "2i", 0.3481, 0.2811, 0.653], ["H", "2i", 0.3801, 0.7179, 0.1981], ["H", "2i", 0.4466, 0.621, 0.6931], ["H", "2i", 0.4592, 0.1442, 0.846], ["H", "2i", 0.4875, 0.1771, 0.5453], ["O", "2i", 0.1217, 0.3517, 0.9548], ["O", "2i", 0.2464, 0.9218, 0.0525], ["O", "2i", 0.3409, 0.3875, 0.1343], ["O", "2i", 0.3721, 0.9758, 0.2776], ["N", "2i", 0.09, 0.2152, 0.1219]], "relaxed_in": "r²SCAN+rVV10", "starting_structure": "a measured one from the Crystallography Open Database"}, "values": {"refractive_index_at_long_wavelengths": 1.66, "electronic_permittivity": 2.74, "refractive_index_at_589_nm": 1.68, "refractive_index_at_589_nm_by_polarisation": {"at 39° from b": 1.56, "at 52° from a": 1.72, "at 44° from c": 1.75}, "birefringence_at_long_wavelengths": 0.17, "birefringence_at_589_nm": 0.187, "abbe_number": 35, "onset_of_direct_absorption_at_1_per_μm_eV": 5.4, "onset_above_band_gap_eV": 0.07, "onset_of_direct_absorption_at_10_per_μm_eV": 5.42, "direct_absorption_at_589_nm_per_μm": 0, "efficiency_of_an_ideal_solar_cell_0.5_μm_thick_by_direct_absorption_percent": 0.0}, "ground_state": {"method": "r²SCAN+rVV10", "program": "dft", "energy_above_hull_meV_per_atom": 157, "magnetic_order": "none"}, "notes_on_the_results": {"notes": ["Every transition is moved up by 0.82 eV, which makes the least direct gap 5.40 eV, as in HSE06. The band gap in HSE06 is 5.33 eV, and without phonons nothing is absorbed between the two.", "The transition across r²SCAN+rVV10's least direct gap, at the zone-boundary point k = (0.5, −0.5, 0), is allowed: its Kane energy 2|p|²/m is 1.34 eV, as a mean over polarisations.", "Some polarisation reaches 1 per μm at 5.40 eV, and at 5.70 eV all of them do, a spread of 0.30 eV. The first polarisation lies at 49° from c and the last at 33° from b, 81° apart.", "Up to 12 eV, the mean ε₂, smoothed by 0.1 eV, has peaks of 4.2 at 6.1 eV, 1.3 at 7.8 eV and 1.4 at 8.4 eV.", "The remaining notes are on the crystal's structure and ground state.", "Its volume ends 8% smaller and its cell's b ends 7% shorter than in the measured structure from which it began. The calculation leaves out thermal and zero-point expansion."]}, "run_times": {"this_property": ["HSE06 single point with band energies (70 atoms, 12 k-points, bands at 6 k-points): 36 s on 32 vCPUs (Intel Xeon).", "r²SCAN+rVV10 single point with independent-particle optics (70 atoms, 36 k-points, 255 bands, k·p interpolation between the k-points): 58 s on 16 vCPUs (AMD EPYC).", "r²SCAN+rVV10 single point with independent-particle optics (70 atoms, 36 k-points, 1 k-point for the optics, 108 empty bands): 45 s on 16 vCPUs (Intel Xeon).", "Together these used 47 vCPU-minutes."]}}